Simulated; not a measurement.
{"formula": "TbPO4", "space_group": "I4_1/amd", "property": "point defect", "of": {"defect": "interstitial Tb"}, "method": {"name": "r²SCAN supercell at one k-point, searched from several starting structures in PBEsol, relaxed in VASP, given its energies by single points in our DFT code, corrected for its size, and set against HSE06's band edges, with the 4f electrons of Tb held in the core, as many as Tb³⁺ has", "program": "VASP 6.6.1 for the supercells' structures, with our DFT code for their energies, our DFT code for the band edges and the permittivity, and pydefect 0.10.1 for the correction", "known_error": "This sort of defect wasn't checked systematically, but donors' levels deeper than 0.1 eV were 0.4 eV from measured ones on average, and anion vacancies' 0.6 eV; any level at which the 4f shell of Tb gains or loses an electron is missing, and so is any charge that needs one; formation energies were 0.5 eV off for Schottky and Frenkel pairs, nearly all in halides, and a like calculation of neutral oxygen vacancies was 0.8 eV off. All those tests but the oxygen vacancies' had VASP's energies for the supercells, and not our DFT code's. The cells weren't relaxed again in our DFT code, which would usually change the energies only slightly. A capture's relaxation and emission peak are more sensitive to that."}, "notes": ["Charges from +3 to −3 were calculated, in a supercell of 72 atoms whose images lie 9.8 Å apart. There, at one mean-value k-point, away from Γ, VASP relaxed 28 defect structures with PBEsol, and then, with r²SCAN, the best at each charge that the defect held. A relaxation stops, often at its first step in the second functional, once it is predicted to gain under 4 meV more in the first or 8 meV in the second, and that gain is counted. One that runs out of steps may have up to 50 meV left. The size correction (after Kumagai and Oba) uses a static permittivity of 8.1 to 9.1 by axis.", "Aligned by the mean electrostatic potential, HSE06's valence-band top lies 0.82 eV below r²SCAN's, and its conduction-band bottom 0.34 eV above r²SCAN's, whose gap is 6.72 eV with the supercell's settings. The 4f electrons of Tb are held in the core, so any band edge, level or trapping that they would bring is left out. Unless it is said below, a deep level stays put while those edges move, so its depth changes by that edge's shift.", "The remaining notes are on the crystal's structure and ground state.", "Tb is calculated as trivalent, with its 4f electrons held in the core, so their moment and levels are left out. Its PAW file is pslibrary's, regenerated with an added f projector that was set by agreement with VASP.", "Tb's filled 4f level can really lie above the anions' bands, and narrow the gap greatly.", "The gap in r²SCAN is usually too narrow, unless a real 4f level lies inside it."], "caution": "Some of these results are doubtful; see the notes after them.", "values": {"host_band_gap_eV": 7.88, "stable_charges": [3, 1, -1, -3], "transition_levels": [{"charges": "+3/+1", "above_valence_band_eV": 3.98, "below_conduction_band_eV": 3.9}, {"charges": "+1/-1", "above_valence_band_eV": 5.23, "below_conduction_band_eV": 2.65}, {"charges": "-1/-3", "above_valence_band_eV": 6.02, "below_conduction_band_eV": 1.86}], "formation_energy_with_fermi_level_at_valence_band_top_eV": {"+3": -5.39, "+2": -1.28, "+1": 2.57, "0": 7.94, "-1": 13.03, "-2": 19.52, "-3": 25.06}, "formation_energy_with_fermi_level_in_mid_gap_eV": 6.43, "growth_for_these_energies": {"favours_the_defect": "most", "chemical_potentials_from_elements_at_0_K_eV": {"Tb": -3.63}, "in_equilibrium_with": ["solid Tb₂O₃ from the Materials Project", "solid TbP from the Materials Project"]}, "opposite_growth": {"chemical_potentials_from_elements_at_0_K_eV": {"Tb": -10.43}, "in_equilibrium_with": ["O₂ gas at 1000 K and 1 bar", "solid TbP₃O₉ (structure by analogy)"], "adds_to_formation_energy_eV": 6.8}, "capture_of_a_carrier": {"charge_before": 2, "captures": "electron", "zero_phonon_line_eV": 4.03, "relaxation_energy_eV": 2.2, "mean_phonon_energy_meV": 31, "huang_rhys_factor": null, "classical_barrier_to_nonradiative_capture_eV": 0.38, "emission_peak_if_radiative_eV": 1.82, "emission_width_at_300_K_eV": 0.84}}, "structure": {"origin_choice": 2, "cell": {"a": 6.925, "c": 6.044}, "sites": [["Tb", "4a", 0, 0.75, 0.125], ["P", "4b", 0, 0.25, 0.375], ["O", "16h", 0, 0.0757, 0.2164]], "relaxed_in": "r²SCAN", "starting_structure": "a measured one from the Crystallography Open Database"}, "ground_state": {"method": "r²SCAN", "program": "our DFT code", "energy_above_hull_meV_per_atom": 0, "magnetic_order_without_4f_moments": "none"}, "notes_on_the_results": {"notes": ["The formation energies and levels are from single points in our DFT code with r²SCAN, at the same k-point, on the structures that VASP relaxed: the perfect cell's and the defect's at charges of +3, +2, +1, 0, −1, −2 and −3. The elements' energies are our DFT code's too, as the chemical potentials are. The structures, the spins, the orbitals that decide which states count and the relaxation that follows a capture are VASP's. So are r²SCAN's own gap and band edges above, and the energy by which the perfect crystal traps a carrier, which therefore compares only roughly with the energies here. Our DFT code holds the 4f electrons of Tb in the core too, with an f projector that was set by agreement with VASP.", "The level (+3/+1) takes more than one electron at once (negative U), and there the charge +2 lies 0.13 eV higher. The level (+1/−1) takes more than one electron at once (negative U), and there the charge 0 lies 0.14 eV higher. The level (−1/−3) takes more than one electron at once (negative U), and there the charge −2 lies 0.48 eV higher.", "At a charge of +3, it has 7 O at 2.16 to 2.55 Å. At a charge of +1, it has 4 O at 1.98 to 2.32 Å, and one P atom has moved 1.4 Å away from it. At a charge of −1, it has 5 O at 2.10 to 2.55 Å, and one P atom has moved 1.4 Å away from it. At a charge of −3, it has 5 O at 2.09 to 2.36 Å, and one P atom has moved 1.9 Å away from it.", "The competing phases have Tb only as trivalent, so a real phase with another valence could raise the defect's least cost. From its element at 0 K, whatever else that would form, it costs 3.63 eV less.", "At a charge of +2 the defect can capture an electron from the conduction-band bottom, which frees 4.03 eV. The atoms then move, and give 2.20 eV to phonons, so the emission peaks at 1.82 eV. Of that relaxation, 0.29 eV is the correction for the cell's size, mostly for the ions' polarisation beyond it. The motion and its forces are only those within the cell. By the forces that set off that motion, the phonons' mean energy is 31 meV, and so the Huang–Rhys factor is 70. That makes the band 0.62 eV wide at half its height in the cold, and 0.84 eV at 300 K. The two states' parabolas cross 0.38 eV up, which is the classical barrier to capture without light. Any error in HSE06's gap passes into these energies. This capture is at the level (+2/+1), 3.85 eV above the valence-band top and 4.03 eV below the conduction-band bottom. That isn't among the levels above, since the state at a charge of +2 misses being stable by 0.13 eV where it comes nearest. In that state, with one unpaired electron and 54% of the atoms' spin on one Tb, it has 7 O at 2.22 to 2.66 Å. Stiff modes rule the phonons' mean energy, and far softer ones may rule the atoms' motion, so that Huang–Rhys factor can't be trusted. This isn't the light of a transition within Tb's own d or f shells, which wasn't calculated. The electron is taken from its band's edge, though by this method it first traps itself in this crystal, by 0.48 eV, which would lower the zero-phonon line by as much. In our tests in GaN, this method's emission peaks were 0.15 to 0.9 eV too low.", "At charges of −1 and −3, besides the usual starting structures, one of the structures began with this Tb in the void that it takes at a charge of +1, and two in other voids that were used for the positive charges. In r²SCAN the best structure at −3 came from such a starting structure. Each new best structure was then relaxed at the charges beside its own too, and that led to the best at −1 and −2. At −1, −2 and −3, r²SCAN relaxed more than one structure, and the first was kept unless another lay over 0.05 eV lower, both with and without the size correction.", "O₂ is taken as no richer than at 1000 K and 1 bar, and all else is at 0 K. With the Fermi level less than 1.80 eV above the valence-band top its energy is below zero, so it would form until it had pushed the Fermi level back.", "The size correction reaches 2.6 eV, so the energy at a charge of +3 is less sure. Each charge's spin was chosen at a k-point that splits degenerate levels, and in PBEsol unless another came close there, so a higher one may be the true one. Only its likeliest places were calculated, so a lower one may have been missed. Only the nearest neighbours are listed, so longer bonds may be left out. HSE06 often makes so wide a gap too narrow, by a few tenths of an eV or, in the widest, by over 2 eV, so levels may lie further from one edge or both than is given, and one just inside the true gap may be missed. The edges' error also passes into the formation energies of charged states, and of those with a shallow or localised carrier.", "The remaining notes are on the crystal's structure and ground state.", "Only estimates put some other structures of this formula higher, so one may still be lower. They rest partly on a stored DFT result in VASP's r²SCAN, shifted by a fit to the scale of our DFT code's r²SCAN, and partly on a structure that a learned potential relaxed, and DFT didn't."]}, "run_times": {"this_property": ["Our DFT code, r²SCAN single point (12 atoms, 4×4×4 k-mesh): 8 s on 4 vCPUs (Intel Xeon).", "Our DFT code, HSE06 single point with band energies (12 atoms, 32 k-points, bands at 2 k-points): 18 s on 16 vCPUs (Intel Xeon).", "Our DFT code, r²SCAN single point with band energies (12 atoms, 5×5×5 k-mesh, bands at 4 k-points): 9 s on 4 vCPUs (Intel Xeon).", "Our DFT code, r²SCAN DFPT Γ-point phonons, permittivity and Born charges with their ground state (12 atoms, 4×4×4 k-mesh): 43 s on 16 vCPUs (AMD EPYC).", "pydefect, finite-size charge corrections, 36 runs: 2 to 5 s each on 4 vCPUs, summing to 94 s.", "Our DFT code, r²SCAN single point, 8 runs (1 k-point): from 14 s (73 atoms, charged cell) to 34 s (73 atoms, spin-polarised, charged cell) on 16 vCPUs (Intel Xeon), summing to 2.9 min.", "Its runs, timed or not, include those on the perfect crystal, and any on an element, but not those behind its hull of competing phases."]}}